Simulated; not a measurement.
{"formula": "Sr6Au2Ga", "space_group": "Fmmm", "property": "relaxed structure and formation energy", "method": {"name": "r²SCAN+rVV10", "program": "dft", "known_error": "On layered crystals in our tests, it missed measured formation enthalpies by 0.08 eV per atom and volumes by 1.9% on average. Its competing phases and elements may have used any of our builds. Put on one zero, their energies agreed within 0.13 meV per atom in nine of ten, but about one magnetic run in fifty ended in another state."}, "notes": ["A learned potential took the relaxation's first steps, and DFT finished it. No distortion of lower symmetry was looked for, except any that an order of spins or orbitals brings, so the crystal may be unstable against one.", "In our tests the cohesive energies of 22 transition metals missed by 0.4 eV per atom on average, and a compound carries its elements' errors in proportion.", "The states at the Fermi level are averaged over about 0.1 eV.", "A label such as Sr1 counts that element's sites, in the structure's order."], "caution": "Some of these results are doubtful; see the notes after them.", "values": {"formation_energy_eV_per_atom": -0.451, "cohesive_energy_eV_per_atom": 2.93, "band_gap_eV": 0.0, "states_at_fermi_level_per_eV_per_atom": 0.54, "unenhanced_sommerfeld_coefficient_mJ_per_K2_per_mol_of_atoms": 1.26, "density_g_per_cm3": 5.1, "volume_Å3_per_atom": 35.82, "magnetic_order": "antiferromagnetic", "kind_of_order_is_decided_in_this_method": true, "net_moment_μB_per_formula_unit": 0.0, "dimensions_of_bonding": 2, "is_polar": false, "nearest_neighbours_Å": {"Sr–Au": 3.24, "Sr–Ga": 3.31}, "neighbours": {"Sr1": "2 Au at 3.24 Å, 2 Ga at 3.31 Å and 5 Sr (1 at 3.71 and 4 at 3.90 Å)", "Sr2": "3 Au (2 at 3.28 and 1 at 3.33 Å), 1 Ga at 3.32 Å and 5 Sr (1 at 3.61, 2 at 3.82 and 2 at 3.90 Å)", "Au": "8 Sr (2 at 3.24, 4 at 3.28 and 2 at 3.33 Å)", "Ga": "8 Sr (4 at 3.31 and 4 at 3.32 Å) [cube]"}, "shortest_distances_of_other_pairs_Å": {"Au–Ga": 3.82}, "energy_above_hull_meV_per_atom": null}, "structure": {"cell": {"a": 5.474, "b": 14.303, "c": 16.472}, "sites": [["Sr", "8h", 0, 0.3702, 0], ["Sr", "16m", 0, 0.1262, 0.1689], ["Au", "8i", 0, 0, 0.3386], ["Ga", "4a", 0, 0, 0]], "relaxed_in": "r²SCAN+rVV10", "before_relaxation": {"source": "a calculated one from the Alexandria database", "space_group": "Fmmm", "cell": {"a": 5.548, "b": 14.274, "c": 16.715}, "sites": [["Sr", "8h", 0, 0.3686, 0], ["Sr", "16m", 0, 0.1281, 0.1683], ["Au", "8i", 0, 0, 0.3383], ["Ga", "4a", 0, 0, 0]]}}, "notes_on_the_results": {"notes": ["The energy above the hull has no value, since the competing phases weren't searched for spins that no one atom holds, which could lower them too. Nor were the elements, so the formation energy may be too low.", "The strongest bonds, judged by their lengths, form layers, and the shortest contact between those is Sr–Sr at 4.39 Å.", "The formation energy is relative to fcc Sr (ferromagnetic in r²SCAN+rVV10, unlike the real metal; the moments lower that metal by about 8 meV per Sr atom), fcc Au and α-Ga.", "The spin density's absolute value adds up to 1.28 μB per formula unit, and the moments within atomic spheres, without their signs, to 0.11. Before it's relaxed, this state lies 2.5 meV per atom below the one without spin, and 2.2 on a finer k-mesh. Another pattern of the spins is too close in energy to rank, so the pattern is in doubt, and with it the bands near the Fermi level. DFT often gives a metal weak moments that the real one lacks, so this one's may not be real.", "Its bands and formation energy have no values with spin–orbit coupling, since the run with it ended with other moments than the run without, which may or may not be the coupling's doing. Those runs have no gap, with the coupling or without it.", "The Sr–Sr contact of 4.39 Å isn't counted as a bond, but is at most 5% longer than the bonds in Sr metal, so the crystal's bonding may well be three-dimensional after all."]}, "run_times": {"relaxation_and_ground_state": ["The learned potential PET-MAD, first guess at the structure, which DFT may not use (9 atoms): 13 s on 4 vCPUs (AMD EPYC).", "r²SCAN+rVV10 single point, 2 runs (9 atoms): 18 s (32 k-points, spin-polarised) and 19 s (160 k-points, light settings) on 4 vCPUs.", "r²SCAN+rVV10 single point, 7 runs (spin-polarised, light settings): from 9 s (9 atoms, 160 k-points) to 27 s (18 atoms, 80 k-points) on 16 vCPUs, summing to 2.2 min.", "r²SCAN+rVV10 relaxation, 2 runs (9 atoms): 16 s (324 k-points, 3 steps) and 22 s (160 k-points, spin-polarised, 5 steps) on 16 vCPUs.", "r²SCAN+rVV10 single point, 17 runs: from 21 s (9 atoms, 80 k-points, spin-polarised, light settings) to 18 min (9 atoms, 648 k-points, spin-polarised) on 4 vCPUs (Intel Xeon), summing to 55 min.", "r²SCAN+rVV10 relaxation (9 atoms, 324 k-points, spin-polarised, 3 steps): 3.0 min on 16 vCPUs (Intel Xeon).", "r²SCAN+rVV10 single point with band energies (9 atoms, 324 k-points, bands at 121 k-points, spin-polarised): 6.6 min on 4 vCPUs (Intel Xeon).", "r²SCAN+rVV10 single point with density of states (9 atoms, 81 k-points, 648-point k-mesh for the density of states, spin-polarised): 2.7 min on 4 vCPUs (Intel Xeon).", "r²SCAN+rVV10+SOC single point with density of states (9 atoms, 81 k-points, 648-point k-mesh for the density of states): 7.6 min on 16 vCPUs (Intel Xeon).", "Together these used 7.9 vCPU-hours."]}}